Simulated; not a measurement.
{"conductor": "Ru (hcp)", "boundary": "Σ7 (0001) twist boundary", "disorientation_deg": 21.8, "guest": "H", "series": ["The resistance that guests add to the Σ7 (0001) twist boundary of Ru (hcp)", "The resistance that H adds to conductors' grain boundaries"], "method": "Landauer transmission at zero bias between two semi-infinite perfect crystals, from plane-wave PAW DFT in our DFT code, in r²SCAN, PBEsol and LAK (the meta-GGA of Lebeda, Aschebrock and Kümmel), all on one structure. The junction's potential comes from a slab of 162 atoms, with about 15 Å or more of each crystal, k-points that span 38 Å or more, a Gaussian smearing of 0.1 eV and no search for lower electronic states. Each crystal's potential comes from a bulk run of its own. The plane waves fade out smoothly around 510 eV in r²SCAN, 480 eV in PBEsol and 570 eV in LAK. The conductance per area, G, is averaged over the electrons' energies at 300 K, with the atoms at rest, and is summed over 661 inequivalent k-points in r²SCAN, which the program refined. With G₁ and G₂ the perfect crystals' ballistic conductances, the specific resistance is 1/G − (1/G₁ + 1/G₂)/2, a formula that takes the arriving electrons' directions to be randomised. 1 fΩ m² is 10⁻¹⁵ Ω m². Those sizes and methods are of the cell with 2.26 guests per nm². The clean boundary has the same cutoffs, in its own repeat.", "structure_found_by": "The clean boundary is flat, ordered and at 0 K. 5,149 trials on interatomic potentials, ranked by the learned potential PET-MAD, proposed its forms. r²SCAN relaxed the best in a periodic bicrystal, whose boundaries are about 13 Å apart, and this is the lowest that ended soundly, or the simplest that ties with it. It was then set between two perfect crystals at r²SCAN's lattice, which were held at the offset of that bicrystal's grains, and r²SCAN relaxed the 17 Å between them again, in a slab with about 7 Å or more of each. At 0.75 guests per nm², a learned potential proposed the guest's sites, r²SCAN relaxed 7 of them, and the lowest sound one was taken. Each denser cell starts from that site in a smaller repeat, with no new search, so it needn't be the lowest form at its coverage, and whether it would form wasn't calculated. Every cell was relaxed as a bicrystal with guests at one of its two boundaries, whose grains could part and slide, and then between perfect crystals as the clean one was. The guests are an ordered array, and not a random one. The dilute guest had no moment over 0.1 μB, so no cell has spin.", "tests": "On 15 ordered grain boundaries in 11 conductors, 25 Å of each crystal in the slab changed the resistance by at most 0.5%. Relaxing a region about 10 Å thicker around each of those boundaries changed its resistance by at most 2%. As a second code, SIESTA with TBtrans repeated 200 of our smaller ordered boundaries in PBEsol, on the same structures and by the same formula. Of those, 95 had a guest, and 183 were drawn at random. It gave no result on 2 more. Our DFT code's whole resistance differed from SIESTA's by a median 1.3%, and by at most 20%. In seven null tests, in which the guest was the host's own atom in a shaken supercell, the resistance came within 1.5% of the clean boundary's, and our margin for a real change is twice that. Without the refined run, what the guests add in the main method moved by a median 0.2% of the clean boundary's resistance, and by at most 3%, in 51 cells of 19 cases. A null test at copper's coherent twin was then 3.6% off, so without that run the margin is 7% at a boundary that reflects under a tenth.", "lab_check": "We found no usable measurement of what a known amount of an impurity adds to a boundary's resistance. On elemental metals' clean boundaries this method missed its lab check, as in earlier studies, since real polycrystals resisted up to several times as much.", "the_dilute_site": {"about": "In r²SCAN, PBEsol and RPBE, on r²SCAN's structures, scaled to each method's lattice, at a fixed length and at 0 K. A negative energy favours the boundary over the guest's lowest site in the bulk. In 20 tests, twice the area moved such an energy by about 0.04 eV on average (3 to 6% of the mean size), and by 0.2 eV at most. The lab check above isn't of these energies.", "sort": "an added atom", "distance_from_the_boundary's_plane_A": 0.0, "segregation_energy_eV": {"r²SCAN": -0.21, "PBEsol": -0.23, "RPBE": -0.2}}, "by_coverage": [{"guests_per_nm2": 0.75, "guests'_spacing_along_their_rows_and_between_those_A": [12.4, 10.8], "doubts": ["Some of these results are doubtful; see the notes after them."], "results": {"r²SCAN": {"specific_resistance_fOhm_m2": 0.629, "conductance_per_fOhm_m2": 0.818, "perfect_crystal's_ballistic_conductance_per_fOhm_m2": 1.69, "percent_of_channels_reflected": 51.5, "percent_that_must_reflect_for_want_of_a_channel_at_the_same_wavevector_of_this_cell": 2.0, "program's_estimate_of_the_k_sum's_error_in_the_conductance_percent": 0.7}, "PBEsol": {"specific_resistance_fOhm_m2": 0.628, "conductance_per_fOhm_m2": 0.8167, "perfect_crystal's_ballistic_conductance_per_fOhm_m2": 1.68, "percent_of_channels_reflected": 51.3, "percent_that_must_reflect_for_want_of_a_channel_at_the_same_wavevector_of_this_cell": 2.0, "program's_estimate_of_the_k_sum's_error_in_the_conductance_percent": 0.8}, "LAK": {"specific_resistance_fOhm_m2": 0.636, "conductance_per_fOhm_m2": 0.8157, "perfect_crystal's_ballistic_conductance_per_fOhm_m2": 1.69, "percent_of_channels_reflected": 51.8, "percent_that_must_reflect_for_want_of_a_channel_at_the_same_wavevector_of_this_cell": 3.0, "program's_estimate_of_the_k_sum's_error_in_the_conductance_percent": 0.7}}, "clean_boundary's_specific_resistance_fOhm_m2": {"r²SCAN": 0.627, "PBEsol": 0.625, "LAK": 0.633}, "added_resistance_fOhm_m2": {"r²SCAN": 0.002, "PBEsol": 0.003, "LAK": 0.002}, "added_as_percent_of_the_clean": {"r²SCAN": 0, "PBEsol": 0, "LAK": 0}, "agreement": "The change is within our margin of 3% in every method.", "in_r²SCAN": {"guest's_neighbours_within_1.25_times_its_shortest_bonds_A": {"Ru": [2.01, 2.01, 2.01, 2.01, 2.01, 2.01]}, "widening_over_the_clean_boundary_A": 0.01, "grains'_slide_from_the_start_A": 0.0, "largest_change_in_a_distance_under_3.5_A_from_the_start_A": 0.01, "guest's_Bader_charge_e": -0.24}, "notes_on_the_results": {"doubts": ["In r²SCAN and PBEsol and LAK this cell or the clean one lacks the second, refined self-consistent run, so their difference is less sure."]}}, {"guests_per_nm2": 2.26, "guests'_spacing_along_their_rows_and_between_those_A": [7.2, 6.2], "doubts": ["Some of these results are doubtful; see the notes after them."], "results": {"r²SCAN": {"specific_resistance_fOhm_m2": 0.641, "conductance_per_fOhm_m2": 0.8107, "perfect_crystal's_ballistic_conductance_per_fOhm_m2": 1.69, "percent_of_channels_reflected": 51.9, "percent_that_must_reflect_for_want_of_a_channel_at_the_same_wavevector_of_this_cell": 4.0, "program's_estimate_of_the_k_sum's_error_in_the_conductance_percent": 0.7}, "PBEsol": {"specific_resistance_fOhm_m2": 0.639, "conductance_per_fOhm_m2": 0.8093, "perfect_crystal's_ballistic_conductance_per_fOhm_m2": 1.68, "percent_of_channels_reflected": 51.7, "percent_that_must_reflect_for_want_of_a_channel_at_the_same_wavevector_of_this_cell": 4.0, "program's_estimate_of_the_k_sum's_error_in_the_conductance_percent": 0.6}, "LAK": {"specific_resistance_fOhm_m2": 0.647, "conductance_per_fOhm_m2": 0.8083, "perfect_crystal's_ballistic_conductance_per_fOhm_m2": 1.69, "percent_of_channels_reflected": 52.3, "percent_that_must_reflect_for_want_of_a_channel_at_the_same_wavevector_of_this_cell": 4.0, "program's_estimate_of_the_k_sum's_error_in_the_conductance_percent": 0.6}}, "clean_boundary's_specific_resistance_fOhm_m2": {"r²SCAN": 0.627, "PBEsol": 0.625, "LAK": 0.633}, "added_resistance_fOhm_m2": {"r²SCAN": 0.014, "PBEsol": 0.014, "LAK": 0.014}, "added_as_percent_of_the_clean": {"r²SCAN": 2, "PBEsol": 2, "LAK": 2}, "agreement": "The change is within our margin of 3% in every method.", "in_r²SCAN": {"guest's_neighbours_within_1.25_times_its_shortest_bonds_A": {"Ru": [2.0, 2.01, 2.01, 2.01, 2.02, 2.02]}, "widening_over_the_clean_boundary_A": 0.03, "grains'_slide_from_the_start_A": 0.01, "largest_change_in_a_distance_under_3.5_A_from_the_start_A": 0.06, "guest's_Bader_charge_e": -0.24}, "notes_on_the_results": {"doubts": ["In r²SCAN and PBEsol and LAK this cell or the clean one lacks the second, refined self-consistent run, so their difference is less sure."]}}], "the_boundary": {"about": "In r²SCAN, for the clean boundary in the periodic bicrystal. A bond joins atoms within 3.24 Å. An atom is disturbed if its neighbours lie, as a root mean square, over a tenth of the shortest bond from their places in either grain.", "lattice_constants_A": [2.704, 2.704, 4.262], "energy_J_m2": 1.159, "excess_volume_A3_per_A2": 0.14, "repeat's_area_A2": 44.3, "the_boundary's_plane_is": "no mirror or glide plane", "disturbed_atoms_per_nm2": 31.6, "net_bonds_missing_per_nm2": 6.8, "shortest_distances_A": {"bicrystal": {"Ru–Ru": 2.48}, "bulk": {"Ru–Ru": 2.64}}}, "structure_at_2.26_guests_per_nm2": {"guest's_place_among_the_atoms_between_counted_from_0": 28, "repeat_in_the_plane_A": [[6.1959, -3.5772, 0.0], [6.1959, 3.5772, 0.0]], "lower_crystal": {"fills_the_heights_below_A": 4.329, "vectors_A": [[2.6554, -0.511, 0.0], [-0.8851, 2.5551, 0.0], [0.0, 0.0, 4.2623]], "atoms_A": [["Ru", 0.284, 1.521, 5.394], ["Ru", 1.464, 0.499, 7.526]]}, "atoms_between_A": [["Ru", 6.479, -2.054, 5.404], ["Ru", 5.593, 0.499, 5.395], ["Ru", 10.904, -0.522, 5.404], ["Ru", 3.823, -1.542, 5.395], ["Ru", 2.941, 1.011, 5.395], ["Ru", 8.25, -0.011, 5.389], ["Ru", 7.365, 2.544, 5.404], ["Ru", 5.881, 2.034, 7.539], ["Ru", 5.007, -2.558, 7.539], ["Ru", 1.467, 0.495, 7.539], ["Ru", 8.545, 1.523, 7.544], ["Ru", 6.774, -0.519, 7.544], ["Ru", 9.428, -1.032, 7.544], ["Ru", 4.119, -0.01, 7.554], ["Ru", 8.249, -0.009, 9.629], ["Ru", 6.499, -2.048, 9.665], ["Ru", 10.89, -0.504, 9.665], ["Ru", 7.358, 2.526, 9.665], ["Ru", 2.951, 1.017, 9.666], ["Ru", 5.591, 0.489, 9.667], ["Ru", 3.813, -1.533, 9.667], ["Ru", 5.01, -2.488, 11.724], ["Ru", 1.524, 0.459, 11.723], ["Ru", 5.819, 2.004, 11.725], ["Ru", 6.789, -0.532, 11.776], ["Ru", 8.525, 1.518, 11.778], ["Ru", 9.433, -1.012, 11.777], ["Ru", 4.119, -0.008, 11.833], ["H", 6.191, 3.573, 12.94], ["Ru", 8.255, -0.01, 14.038], ["Ru", 3.849, 1.518, 14.092], ["Ru", 2.939, -1.015, 14.094], ["Ru", 5.586, -0.536, 14.093], ["Ru", 10.851, 0.456, 14.146], ["Ru", 6.554, 2.003, 14.145], ["Ru", 7.362, -2.492, 14.147], ["Ru", 9.424, 1.017, 16.203], ["Ru", 6.781, 0.488, 16.203], ["Ru", 8.561, -1.536, 16.204], ["Ru", 5.875, -2.048, 16.208], ["Ru", 5.015, 2.525, 16.208], ["Ru", 1.484, -0.507, 16.208], ["Ru", 4.125, -0.01, 16.244], ["Ru", 8.255, -0.01, 18.32], ["Ru", 2.946, -1.031, 18.333], ["Ru", 5.598, -0.519, 18.333], ["Ru", 3.829, 1.522, 18.333], ["Ru", 7.366, -2.557, 18.338], ["Ru", 6.493, 2.034, 18.338], ["Ru", 10.906, 0.494, 18.338], ["Ru", 5.894, -2.052, 20.466], ["Ru", 4.124, -0.009, 20.481], ["Ru", 8.55, -1.54, 20.475], ["Ru", 6.781, 0.5, 20.475], ["Ru", 5.008, 2.546, 20.467], ["Ru", 9.432, 1.012, 20.474], ["Ru", 1.469, -0.521, 20.466]], "upper_crystal": {"fills_the_heights_above_A": 21.537, "vectors_A": [[2.6554, 0.511, 0.0], [-1.7702, 2.0441, 0.0], [0.0, 0.0, 4.2623]], "atoms_A": [["Ru", -0.302, 1.525, 16.209], ["Ru", 1.173, 1.014, 18.34]]}}, "run_times": ["r²SCAN relaxation between two leads, in our DFT code (105 atoms): 12 s on one H200.", "r²SCAN relaxation of a bicrystal and its third vector, in our DFT code, 4 runs (84 to 253 atoms): 27 to 532 s each on 32 vCPUs (AMD EPYC, Intel Xeon).", "r²SCAN relaxation between two leads, in our DFT code, in which at least one calculation stopped for want of memory: 835 s on 32 vCPUs (AMD EPYC 9755).", "r²SCAN relaxation between two leads, in our DFT code (316 atoms): 957 s on 32 vCPUs (AMD EPYC).", "r²SCAN transmission in our DFT code, 3 runs (161 to 484 atoms): 103 to 2,161 s each on one H100.", "PBEsol transmission in our DFT code, 3 runs (161 to 484 atoms): 90 to 1,941 s each on one H100.", "LAK transmission in our DFT code, 3 runs (161 to 484 atoms): 118 to 2,993 s each on one H100.", "r²SCAN relaxation between two leads, in our DFT code (106 atoms): 28 s on one H100."]}